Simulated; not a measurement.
{"material": "amorphous Sb₂₅Te₇₅", "nominal_atomic_percent": {"Sb": 25.0, "Te": 75.0}, "how_its_cells_were_made": "A learned potential (a NEP) cooled 6 melts of about 100 atoms (starting temperature 1200 K) at 0.7 to 2.1 K/ps, under 0.3 GPa, and another, PET-MAD, annealed them. VASP, in r²SCAN+rVV10 without spin, then relaxed each glass's atoms and volume at 0 K. The melts were cooled under a load, which was chosen to bring six trial glasses near their measured densities. So fast a quench leaves more disorder than a real glass has, and the composition may really crystallise or unmix.", "cell": "Number 2 of 6. One cell's values scatter about the glass's.", "atoms_in_the_cell": {"Sb": 26, "Te": 77}, "structure": {"method": "A learned potential's quench, last relaxed in r²SCAN+rVV10 by our DFT code.", "cubic_cell_side_angstrom": 15.405, "positions_angstrom": {"Sb": [[0.49, 9.81, 0.31], [15.18, 8.44, 7.22], [14.97, 2.12, 3.29], [4.8, 11.79, 2.32], [10.98, 6.38, 9.7], [5.54, 1.44, 10.62], [1.52, 11.57, 9.61], [11.06, 3.41, 6.87], [9.01, 5.15, 3.67], [12.27, 7.26, 5.14], [11.32, 14.33, 0.6], [14.15, 4.17, 12.24], [3.01, 13.4, 13.45], [1.55, 1.55, 14.61], [4.38, 9.55, 6.07], [12.95, 8.68, 12.66], [3.47, 6.84, 2.37], [3.75, 3.59, 7.5], [0.73, 0.32, 10.79], [7.11, 11.27, 9.68], [0.89, 13.3, 3.67], [10.05, 15.34, 9.47], [14.0, 12.25, 6.85], [7.6, 6.58, 15.04], [4.34, 9.77, 12.42], [2.55, 15.11, 7.27]], "Te": [[4.46, 5.32, 14.29], [8.11, 9.09, 8.08], [5.7, 12.1, 13.29], [4.72, 12.4, 5.99], [8.75, 2.35, 4.04], [7.2, 12.74, 7.23], [6.17, 2.71, 13.6], [2.99, 7.74, 15.08], [4.54, 10.09, 9.58], [5.68, 0.86, 3.72], [2.38, 6.57, 7.18], [6.62, 8.15, 2.35], [12.52, 9.67, 7.43], [10.85, 9.49, 14.47], [7.35, 14.61, 10.83], [6.39, 14.59, 1.68], [12.39, 0.6, 7.6], [13.79, 4.53, 6.77], [7.75, 4.3, 1.28], [2.56, 6.69, 9.94], [8.05, 12.98, 3.35], [7.99, 2.73, 6.81], [14.84, 9.1, 2.94], [9.38, 12.3, 1.06], [3.24, 14.32, 10.59], [7.0, 8.76, 5.06], [11.04, 9.36, 10.34], [1.29, 2.15, 8.05], [9.55, 10.83, 5.28], [1.71, 2.78, 12.03], [10.59, 3.37, 9.78], [11.82, 5.15, 3.13], [10.14, 13.46, 13.14], [12.1, 14.56, 3.46], [11.7, 5.79, 12.57], [1.02, 6.13, 3.81], [6.26, 10.25, 0.43], [1.65, 10.71, 12.62], [6.51, 5.1, 6.25], [13.49, 11.54, 12.77], [10.69, 3.39, 14.18], [8.13, 4.69, 12.87], [10.76, 9.15, 3.5], [7.69, 7.09, 9.98], [8.21, 0.08, 13.5], [9.59, 1.22, 0.55], [3.12, 9.69, 3.53], [5.1, 4.41, 3.88], [14.2, 7.38, 15.1], [11.83, 15.27, 11.67], [10.31, 7.15, 0.39], [1.23, 10.91, 6.61], [0.06, 15.23, 1.71], [15.21, 14.88, 5.78], [7.53, 3.47, 9.76], [13.81, 11.75, 0.11], [11.05, 13.34, 6.13], [4.15, 0.45, 14.67], [2.27, 3.56, 4.22], [0.3, 8.93, 9.95], [2.38, 12.26, 0.87], [3.44, 4.02, 1.14], [13.34, 2.05, 9.83], [13.84, 5.98, 9.11], [0.55, 6.04, 13.43], [8.92, 8.62, 12.14], [3.0, 0.29, 4.44], [10.13, 12.61, 8.77], [0.16, 14.68, 13.46], [13.86, 11.63, 3.6], [12.11, 1.98, 3.7], [13.46, 2.58, 14.66], [4.53, 4.5, 10.08], [14.83, 4.07, 1.22], [10.1, 6.3, 6.73], [5.16, 1.01, 7.72], [14.48, 13.05, 9.65]]}}, "density": {"method": "The volume that VASP's r²SCAN+rVV10 gave after the learned potential's quench.", "known_error": "It was about 4% under the measured density in 32 chalcogenide glasses and films.", "g_per_cm3": 5.9}, "thermal_conductivity": {"method": "Calculated by the harmonic theory of Allen and Feldman, in r²SCAN+rVV10 without spin, by our plane-wave PAW DFT code. That relaxed the cell's atoms again at its volume, to 0.003 eV/Å, and found its force constants by perturbation theory, at 300 eV and Γ. They were interpolated to 4×4×4 wavevectors. The long-ranged forces of the Born charges are left out in this cell, where the filled and empty levels at that k-point, which may be a defect's, lie within 0.5 eV, and the levels there are smeared by 0.05 eV. A mode's diffusivity sums its couplings to the others by the heat flux, and we gave that sum's delta function a Gaussian's standard deviation of 0.25 meV, which is four spacings of the lower half of the modes. The modes have Bose–Einstein statistics, and the structure is frozen at every temperature. Anharmonicity, the long free paths of sound waves, any electrons' heat and a film's interfaces are left out.", "known_error": "It usually reads low, and it failed its check on changes. For about 35 chalcogenide glasses and films at room temperature, it gave a median of about 0.75 of the measured value, and 0.6 to 1.15 for eight in ten. Most bulk selenides read about 0.7, as did Ge₂Sb₂Te₅, the best-measured film, while one laboratory's films and two Te-rich glasses mostly read high. It followed the changes among bulk Ge–Ga–Se glasses, but among like tellurides it did worse than assuming none. Other temperatures are unchecked, and many such glasses soften or crystallise below 600 K.", "cautions": ["Some of these results are doubtful; see the notes after them."], "at_300_k_w_per_m_k": 0.191, "along_x_y_and_z_at_300_k_w_per_m_k": [0.177, 0.191, 0.204], "by_temperature_w_per_m_k": {"100 K": 0.179, "150 K": 0.186, "200 K": 0.189, "250 K": 0.19, "300 K": 0.191, "400 K": 0.192, "500 K": 0.192, "600 K": 0.192}, "notes_on_the_results": {"cautions": ["In this cell, some interpolated modes away from Γ are imaginary, and are left out.", "In this cell, halving or doubling the Gaussian changes the value at 300 K by 17%.", "In this cell, halving or doubling the Gaussian changes the value at 100 K by 18%."]}}, "notes_on_the_results": {"remarks": ["3 of the 6 melts showed Bragg peaks at first, and ended amorphous only when cooled again, faster."]}, "run_times": ["r²SCAN+rVV10 relaxation, perturbation theory and Allen–Feldman sums in our DFT code (103 atoms): 4,064 s on 16 vCPUs (AMD EPYC)."]}